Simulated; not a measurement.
{"title": "Ge in place of Ga, by its depth in GaAs(001)-β2(2×4)", "sort": "surface segregation", "process": "epitaxy on GaAs from the vapour, or its doping, pretreatment or contamination", "equation": "Ge (deep) + Ga (shallow) → Ge (shallow) + Ga (deep)", "surface": "GaAs(001)-β2(2×4): two As dimers on top and one in a trench. It is clean.", "series": [{"series": "surface segregation, as the dopant changes (its sublattice: cation sites; crystal: GaAs; face: (001)-β2(2×4); cover: none)", "what_changes": "the dopant", "here": "Ge"}, {"series": "surface segregation, as the face changes (dopant: Ge; its sublattice: cation sites; crystal: GaAs; cover: none)", "what_changes": "the face", "here": "(001)-β2(2×4)"}], "method": {"slab": "The slab has 11 atomic layers, and was built at the bulk's r²SCAN+rVV10 lattice constants. Its lowest two layers are held, as is the underside's ending of H on three dangling bonds in four. The top's reconstruction and cover were chosen, and weren't tested against others. The dopant was relaxed from the lattice's sites, and from those with four neighbours in the lattice also with one bond stretched. No other form, such as an interstitial, was searched for. For this record DFT relaxed all but the 56 held atoms of the slab's 188 (Ga₇₅GeAs₈₈H₂₄), in a periodic cell of 15.97 by 15.97 Å at 90° (2.55 nm²) that is 27.5 Å high.", "dft": "Plane-wave PAW DFT in our DFT code, with a cutoff of 510 eV (around which the plane waves fade out), the single k-point (0.25, 0.25), Gaussian smearing of 0.02 eV and a dipole correction. Structures were converged on r²SCAN+rVV10's own forces, to 0.03 eV/Å unless a doubt says otherwise, by our optimiser, in which a learned potential only chooses the next point. Each energy is then a single point with a search for lower electronic states, magnetic ones included. The values in HSE06-D3(BJ), rev-vdW-DF2 and RPBE are such single points on r²SCAN+rVV10's structures, and not those methods' own minima or saddles. RPBE has no dispersion term, so can put a state that dispersion binds, as it does a large adsorbed molecule, far too high.", "search": "Each slab was relaxed by DFT from the built lattice, with no search for rebuilt forms, so a lower form may exist.", "warnings": "The optimiser's points go through the program's interface for dynamics, which can warn of a trajectory's energy whenever the search jumps to an unrelated structure. A real change of electronic state at a given structure shows against its single point, and is then listed as a doubt."}, "known_errors": ["This sort of step missed our check against measurements. Against 6 measured segregation enthalpies on Si(001) and Ge(001), r²SCAN+rVV10 was off by 0.29 eV on average (53% of their mean size), and too low in 4. On the same structures the error was 0.30 eV (53%) in HSE06-D3(BJ), 0.26 eV (47%) in rev-vdW-DF2, 0.28 eV (51%) in RPBE. Of 9 differences over 0.3 eV between those cases, r²SCAN+rVV10 had the right sign in 8, and was off by 0.39 eV (72%) on average. The references are all one laboratory's, from growth that may not have reached equilibrium, and no compound was checked.", "On our structures, mostly of non-metals, VASP's single points repeated 133 of r²SCAN+rVV10's barriers to 0.008 eV on average (1% of their mean size), and 159 reaction energies to 0.012 eV (1%). A finer k-mesh moved such values by under 0.01 eV on average (under 1%), and by 0.17 eV at most.", "Segregation energies can depend more on the k-mesh than that average, where the dopant gives a carrier. A dopant can also give its carrier to the surface's own states, and its energy then needn't have levelled off by the deep reference's layer.", "Energies are electronic ones, extrapolated to no smearing, with no zero-point, thermal or entropy terms and no spin–orbit coupling. They hold for this slab and coverage, and the slab's size wasn't varied for this case."], "doubts": ["Some of these results are doubtful; see the notes after them."], "values": [{"quantity": "segregation energy to the second atomic layer (a fourfold site)", "definition": "The neutral slab's energy with the Ge atom there, less that with it in the sixth atomic layer, so it's negative where the shallower site is favoured. There is one Ge atom to 255 Å² of the face, so neither state is the dilute bulk's. Where a layer has several such sites, the lowest counts.", "eV": {"r²SCAN+rVV10": -0.4, "HSE06-D3(BJ)": -0.43, "rev-vdW-DF2": -0.27, "RPBE": -0.27}, "agreement": "The slab's 3 methods with dispersion agree on the sign, and span 0.16 eV, or 40% of r²SCAN+rVV10's value. RPBE, without dispersion, has the same sign as r²SCAN+rVV10."}, {"quantity": "segregation energy to the second atomic layer (a threefold site)", "definition": "As for the value before, at this site.", "eV": {"r²SCAN+rVV10": -0.67, "HSE06-D3(BJ)": -0.76, "rev-vdW-DF2": -0.48, "RPBE": -0.48}, "agreement": "The slab's 3 methods with dispersion agree on the sign, and span 0.28 eV, or 42% of r²SCAN+rVV10's value. RPBE, without dispersion, has the same sign as r²SCAN+rVV10."}, {"quantity": "segregation energy to the fourth atomic layer", "definition": "As for the value before, at this site.", "eV": {"r²SCAN+rVV10": -0.27, "HSE06-D3(BJ)": -0.3, "rev-vdW-DF2": -0.15, "RPBE": -0.18}, "agreement": "The slab's 3 methods with dispersion agree on the sign, and span 0.15 eV, or 56% of r²SCAN+rVV10's value. RPBE, without dispersion, has the same sign as r²SCAN+rVV10."}], "states": {"about": "All of these are r²SCAN+rVV10's, unless a key names another method. An atom's number is its place in the cell, and a bonded neighbour is any atom within about 1.3 times the sum of the covalent radii, which at a saddle can be a mere contact. Bader's charges are left out where their basins were doubtful, and on a slab with covalent bonds between like atoms, where their signs can mislead. Löwdin's are on another scale, and are too positive by the electrons that their orbitals miss, as their mean shows. Atoms' moments are Hirshfeld's. A slab's gap and edges are those of the whole thin slab at its k-points, surface states and underside included, so they aren't the material's own. Those points omit Γ, so they can overstate even the slab's gap, and serve only to compare states. The dipole is the whole cell's, and is positive where its positive end is on top.", "each": [{"state": "Ge in the second atomic layer (a fourfold site)", "formula": "Ga₇₅GeAs₈₈H₂₄", "forms_relaxed_by_dft": 4, "bonded_neighbours_Å": {"Ge13": "As30 2.42, As3 2.48, As4 2.52, As26 2.53"}, "loewdin_charges_e": {"Ge13": 0.2, "mean of all atoms": 0.03}, "moments_muB": {"cell": 1.0, "Ga12": 0.45}, "gap_eV": {"r²SCAN+rVV10": 0.64, "HSE06-D3(BJ)": 0.86}, "band_edges_from_the_vacuum_eV": {"r²SCAN+rVV10": {"highest_filled": -4.6, "lowest_empty": -3.96}, "HSE06-D3(BJ)": {"highest_filled": -4.62, "lowest_empty": -3.75}}, "dipole_e_Å": -0.81, "positions_Å": "As3 4.14 6.72 21.20; As4 7.99 6.70 21.17; Ge13 6.03 6.22 19.67; As26 6.05 3.99 18.48; As30 6.06 8.03 18.05"}, {"state": "Ge in the second atomic layer (a threefold site)", "formula": "Ga₇₅GeAs₈₈H₂₄", "forms_relaxed_by_dft": 2, "bonded_neighbours_Å": {"Ge17": "As31 2.44, As6 2.46, As35 2.52"}, "loewdin_charges_e": {"Ge17": 0.15, "mean of all atoms": 0.03}, "moments_muB": {"cell": 1.0, "Ge17": 0.45}, "gap_eV": {"r²SCAN+rVV10": 0.73, "HSE06-D3(BJ)": 1.06}, "band_edges_from_the_vacuum_eV": {"r²SCAN+rVV10": {"highest_filled": -5.27, "lowest_empty": -4.53}, "HSE06-D3(BJ)": {"highest_filled": -5.42, "lowest_empty": -4.36}}, "dipole_e_Å": -0.86, "positions_Å": "As6 8.03 9.25 21.20; Ge17 9.92 9.82 19.74; As31 10.14 8.03 18.08; As35 10.04 11.94 18.38"}, {"state": "Ge in the fourth atomic layer", "formula": "Ga₇₅GeAs₈₈H₂₄", "forms_relaxed_by_dft": 8, "bonded_neighbours_Å": {"Ge48": "As64 2.42, As31 2.44, As32 2.47, As60 2.49"}, "loewdin_charges_e": {"Ge48": 0.23, "mean of all atoms": 0.03}, "moments_muB": {"cell": 1.0, "Ga14": 0.46}, "gap_eV": {"r²SCAN+rVV10": 0.73, "HSE06-D3(BJ)": 0.98}, "band_edges_from_the_vacuum_eV": {"r²SCAN+rVV10": {"highest_filled": -4.7, "lowest_empty": -3.97}, "HSE06-D3(BJ)": {"highest_filled": -4.74, "lowest_empty": -3.76}}, "dipole_e_Å": -1.04, "positions_Å": "As31 10.14 7.93 18.15; As32 14.00 8.67 18.38; Ge48 12.17 8.13 16.82; As60 12.11 5.95 15.61; As64 12.00 10.04 15.35"}, {"state": "Ge in the sixth atomic layer", "formula": "Ga₇₅GeAs₈₈H₂₄", "forms_relaxed_by_dft": 10, "bonded_neighbours_Å": {"Ge75": "As59 2.49, As91 2.50, As95 2.54, As60 2.61"}, "loewdin_charges_e": {"Ge75": 0.15, "mean of all atoms": 0.03}, "moments_muB": {"cell": 1.0, "As60": 0.17, "Ge75": 0.14, "As95": 0.12}, "gap_eV": {"r²SCAN+rVV10": 0.31, "HSE06-D3(BJ)": 0.52}, "band_edges_from_the_vacuum_eV": {"r²SCAN+rVV10": {"highest_filled": -4.24, "lowest_empty": -3.94}, "HSE06-D3(BJ)": {"highest_filled": -4.24, "lowest_empty": -3.71}}, "dipole_e_Å": -0.85, "positions_Å": "As59 8.08 5.91 15.45; As60 12.24 5.91 15.78; Ge75 10.20 6.00 14.14; As91 10.08 4.01 12.64; As95 10.01 8.00 12.59"}]}, "notes_on_the_results": {"doubts": ["As DFT relaxed the state “Ge in the second atomic layer (a fourfold site)”, As4–Ge13 formed.", "As DFT relaxed the state “Ge in the fourth atomic layer”, As31–Ge48 formed."]}, "run_times": ["r²SCAN+rVV10 relaxation in our DFT code, with the learned potential PET-MAD choosing the steps, 24 runs (188 atoms): 1,503 to 6,573 s each on 32 vCPUs (AMD EPYC, Intel Xeon).", "r²SCAN+rVV10 single point in our DFT code, with a search for lower electronic states, 24 runs (188 atoms): 263 to 911 s each on 32 vCPUs (AMD EPYC, AMD EPYC 9755, Intel Xeon).", "rev-vdW-DF2 single point in our DFT code, with a search for lower electronic states, 4 runs (188 atoms): 190 to 342 s each on 32 vCPUs (AMD EPYC, Intel Xeon).", "RPBE single point in our DFT code, with a search for lower electronic states, 4 runs (188 atoms): 449 to 709 s each on 32 vCPUs (AMD EPYC, AMD EPYC 9755, Intel Xeon).", "HSE06-D3(BJ) single point in our DFT code, with a search for lower electronic states, 4 runs (188 atoms): 55 to 65 s each on one H100."]}